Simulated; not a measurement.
{"formula": "ZnAlON", "space_group": "Pca2_1", "property": "quasiparticle band gap", "method": {"name": "G₀W₀ from r²SCAN with the DFT code's correction for the incomplete basis and the self-energy's off-diagonal terms, without phonons or spin–orbit coupling, but for the values that name the coupling", "program": "The DFT code, with the basis correction and the off-diagonal terms from", "known_error": "In our tests on 8 compounds of Zn, G₀W₀ from r²SCAN with the basis correction and the self-energy's diagonal alone missed 4 measured band gaps by 0.3 eV on average (by 11% in the median) and by 0.6 at worst, and was too wide in 3 and too narrow in 1. It lay from 0.13 eV below to 1.20 eV above the 4 measured optical gaps, which excitons can lower, and differed from them by 18% in the median. Spin–orbit coupling was included in those tests. This record also has the off-diagonal terms, which usually narrow the gaps of Zn's oxides. With them and with spin–orbit coupling, in 3 compounds of Zn, G₀W₀ from r²SCAN missed 3 measured band gaps by 0.2 eV on average (by 9% in the median) and by 0.3 at worst, and was too wide in 2 and too narrow in 1."}, "notes": ["For the gap with spin–orbit coupling, each band edge is moved as the coupling moves it in r²SCAN.", "Excitons absorb light below this gap: by some tens of meV in a covalent semiconductor, by up to several tenths of an eV in an oxide, and by 1 to 4 eV where molecular ions or separate groups, such as NO₂⁻ or VO₄³⁻, hold them.", "Coordinates of k are in the reciprocal axes of the conventional cell."], "caution": "Some of these results are doubtful; see the notes after them.", "structure": {"cell": {"a": 5.477, "b": 6.311, "c": 5.097}, "sites": [["Zn", "4a", 0.0759, 0.1397, 0], ["Al", "4a", 0.0864, 0.6173, 0.0008], ["O", "4a", 0.0664, 0.1388, 0.4019], ["N", "4a", 0.0964, 0.6099, 0.3679]], "relaxed_in": "r²SCAN", "starting_structure": "a calculated one from the Open Quantum Materials Database"}, "values": {"band_gap_eV": 4.4, "gap_type": "direct, or nearly so", "valence_top_at": "Γ", "conduction_bottom_at": "Γ", "least_direct_gap_eV": 4.4, "numerical_error_eV": 0.25, "quasiparticle_weight_at_valence_top": 0.79, "quasiparticle_weight_at_conduction_bottom": 0.83, "gap_between_the_same_states_in_r²SCAN_eV": 2.74, "gap_between_the_same_states_with_bare_exchange_eV": 11.1, "band_gap_with_spin_orbit_eV": 4.4, "least_direct_gap_with_spin_orbit_eV": 4.4}, "ground_state": {"method": "r²SCAN", "program": "dft", "energy_above_hull_meV_per_atom": 9, "band_gap_eV": 2.74, "magnetic_order": "none"}, "notes_on_the_results": {"notes": ["Other k-points, in another valley or along a flat band, lie so near an edge in energy that whether the gap is direct is too close to tell. Taken at face value, the valence band is 0.05 eV lower at a point near k = (0, 0.3, 0) than at Γ.", "On 32 k-points, with the screening and the empty bands cut off at 100 eV, G₀W₀'s gap is an unconverged 4.07 eV between the two states that form the edges with the basis correction, but before the bands mix. Extrapolating the mesh, from 16 and 32 points, changes that by 0.00 eV. The DFT code's own correction for the incomplete basis, taken from two further runs on that finer mesh, one without it and one with it and with the program's own choice of bands and screening cutoff, changes it by +0.36 eV. The self-energy's off-diagonal terms, which let the bands mix, are from one more run on that mesh, and change the gap by −0.03 eV. The numerical error is about ±0.25 eV, mostly from the basis. The basis's share of that error isn't measured for this crystal, but is taken as 40% of the correction, and at least 0.25 eV. That of the mixing isn't estimated, and is left out.", "Where r²SCAN mixes Zn's filled 3d levels into the valence top, the off-diagonal terms can undo part of that and raise the top, though no second code has checked by how much.", "The weights Z, the gaps between the same states and any remark on the bands' order are for the states before they mix.", "The compact d levels of Zn converge very slowly with the basis in GW, so where they form a band edge, the gap rests on the DFT code's correction for that basis, and may be off by a few tenths of an eV. Its accuracy isn't established for Zn, where the error may be larger.", "Spin–orbit coupling changes r²SCAN's gap by under 0.02 eV.", "The quasiparticle equation is linearised, but for the off-diagonal terms' effect, which is the difference between its roots with and without them. The weights Z are from the runs without the basis correction.", "The DFT code gives the quasiparticle levels and their correction for the basis, and our own scripts extrapolate them in k-points and interpolate them onto a denser mesh of k-points.", "The remaining notes are on the crystal's structure and ground state.", "The crystal lies 9 meV per atom above another structure of this formula, one from OQMD in space group Pmc2_1."]}, "run_times": {"this_property": ["G₀W₀@r²SCAN quasiparticle energies with their ground state, 2 runs (16 atoms, 452 bands, 100 eV screening cutoff): 28 s (16 k-points) and 55 s (32 k-points) on 4 vCPUs (Intel Xeon).", "r²SCAN single point with band energies, 2 runs (16 atoms, 54 k-points): 8 s (bands at 1 k-point) and 10 s (bands at 7 k-points) on 4 vCPUs (Intel Xeon).", "G₀W₀@r²SCAN quasiparticle energies without the basis correction, with their ground state (16 atoms, 32 k-points, 452 bands, 100 eV screening cutoff): 70 s on 4 vCPUs (Intel Xeon).", "G₀W₀@r²SCAN quasiparticle energies with the basis correction, with their ground state (16 atoms, 32 k-points, 293 bands, 101 eV screening cutoff): 75 s on 4 vCPUs (Intel Xeon).", "G₀W₀@r²SCAN quasiparticle energies with the basis correction and off-diagonal terms, with their ground state (16 atoms, 32 k-points, 293 bands, 101 eV screening cutoff): 1.7 min on 4 vCPUs (Intel Xeon).", "r²SCAN+SOC single point with band energies (16 atoms, 54 k-points, with a search for the band edges over many further k-points): 14 s on 16 vCPUs (Intel Xeon).", "Together these used 27 vCPU-minutes."]}}